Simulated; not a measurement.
{"formula": "Dy(OH)2Cl", "space_group": "P2_1/m", "property": "band gap under pressure", "method": {"name": "r²SCAN+rVV10, from cells of slightly less and more volume with the shape and atoms relaxed, at 0 K", "program": "our DFT code", "known_error": "In our tests of r²SCAN on nine mostly stiff crystals without moments, the gap's dE/d ln V was on average 1.0 eV from the measured one and its dE/dP 7 meV per GPa, though a soft crystal's error per GPa can be many times that; none of those tests used our PAW files with 4f in the core."}, "notes": ["The remaining notes are on the crystal's structure and ground state.", "Dy is calculated as trivalent, with its 4f electrons held in the core, so their moment and levels are left out. Its PAW file is pslibrary's, regenerated with an added f projector that was set by agreement with VASP.", "The gap in r²SCAN+rVV10 is usually too narrow, but the 4f levels that are left out, above all Pr's and Tb's, can really lie inside a wide gap, and make the real one narrower still."], "caution": "Some of these results are doubtful; see the notes after them.", "values": {"gap_slope_with_pressure_meV_per_GPa": null, "gap_slope_with_log_volume_eV": null, "least_direct_gap_slope_with_log_volume_eV": null, "hydrostatic_bulk_modulus_GPa": 45.6}, "structure": {"cell": {"a": 6.092, "b": 3.624, "c": 6.592, "beta": 108.52}, "sites": [["Dy", "2e", 0.2074, 0.25, 0.3814], ["O", "2e", 0.0564, 0.25, 0.6623], ["O", "2e", 0.603, 0.25, 0.4116], ["H", "2e", 0.1633, 0.25, 0.8067], ["H", "2e", 0.6213, 0.25, 0.2711], ["Cl", "2e", 0.7361, 0.25, 0.9328]], "relaxed_in": "r²SCAN+rVV10", "starting_structure": "a measured one from the Crystallography Open Database"}, "ground_state": {"method": "r²SCAN+rVV10", "program": "our DFT code", "energy_above_hull_meV_per_atom": 0, "band_gap_eV": 5.28, "magnetic_order_without_4f_moments": "none"}, "notes_on_the_results": {"notes": ["With 2% less and more volume (steps of 0.02 in ln V), and the shape and atoms relaxed, the pressure changes by +0.91 and −0.92 GPa, which is a bulk modulus of 45.6 GPa. Each 1% of volume changes a by 0.61%, b by −0.17% and c by 0.15%, and the angles too.", "The r²SCAN+rVV10 gap changes by +96 meV when squeezed and by −65 meV when stretched. Those make no single slope. The squeezed side alone gives a dE/d ln V of −4.81 eV and the stretched side −3.23, and neither counts as a result.", "The least direct gap changes by +96 meV when squeezed and by −65 meV when stretched. Those make no single slope. The squeezed side alone gives a dE/d ln V of −4.81 eV and the stretched side −3.23, and neither counts as a result."]}, "run_times": {"this_property": ["Our DFT code, r²SCAN+rVV10 relaxation in a fixed cell, 9 runs (12 atoms, 280 k-points): from 6 s (1 step) to 19 s (4 steps) on 16 vCPUs (AMD EPYC), summing to 2.1 min.", "Our DFT code, r²SCAN+rVV10 single point with band energies, 3 runs (12 atoms, bands at 77 k-points): from 5 s (80 k-points) to 7 s (72 k-points) on 16 vCPUs (AMD EPYC), summing to 17 s.", "Together these used 39 vCPU-minutes."]}}